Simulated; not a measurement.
{"formula": "Fr2YbI4", "space_group": "I4/mmm", "property": "electric field gradients and quadrupole couplings", "method": {"name": "r²SCAN+rVV10", "program": "dft", "known_error": "In our tests on 74 crystals, 83 quadrupole couplings of various elements lay typically 10% from the measured ones, and within 25% four times in five, though small ones can be far off."}, "notes": ["The gradients are for atoms at rest. Vzz is the tensor's principal value of largest size. A coupling is the size of eQVzz/h, for the isotope's tabulated quadrupole moment Q (Stone, IAEA, INDC(NDS)-0833, 2021). A site's number counts its element's sites in the structure's order.", "Spin–orbit coupling is left out, which can move the gradients at and beside Yb and I. In our tests it moved some heavy elements' by next to nothing, and Bi's in Bi₂Se₃ by over half.", "We haven't compared a gradient at Fr with measurement, so the known error doesn't cover it.", "The remaining notes are on the crystal's structure and ground state.", "Nearly all the compounds of Fr from which the hull is built are copies of like elements' compounds, so a missing competing phase is likelier than usual.", "r²SCAN binds trivalent Yb too weakly, by about 0.6 eV for each Yb atom beyond its usual error, and divalent YbCl₂ by 0.4, in our tests against measurement.", "r²SCAN puts ytterbium's filled 4f states too high, so the real gap may be much wider than r²SCAN's.", "The ground state's two gaps alone don't show whether spin–orbit coupling has inverted the bands.", "With spin–orbit coupling a gap in r²SCAN+rVV10 is usually too narrow, unless the bands are inverted, so it needn't be nearer the real one than the gap without."], "values": {"sites": {"Fr": {"Vzz_1e21_V_per_m2": -3.58, "asymmetry": 0.0}, "Yb": {"Vzz_1e21_V_per_m2": -3.01, "asymmetry": 0.0}, "I1": {"Vzz_1e21_V_per_m2": 11.6, "asymmetry": 0.35, "Vzz_axis": "at right angles to c (towards a neighbouring Yb)", "isotope": "127I", "quadrupole_coupling_size_MHz": 192, "highest_NQR_line_MHz": 56.4}, "I2": {"Vzz_1e21_V_per_m2": 6.77, "asymmetry": 0.0, "Vzz_axis": "along c (towards a neighbouring Yb)", "isotope": "127I", "quadrupole_coupling_size_MHz": 113, "highest_NQR_line_MHz": 33.8}}}, "structure": {"cell": {"a": 6.05, "c": 19.329}, "sites": [["Fr", "4e", 0, 0, 0.3598], ["Yb", "2a", 0, 0, 0], ["I", "4c", 0, 0.5, 0], ["I", "4e", 0, 0, 0.1608]], "relaxed_in": "r²SCAN+rVV10", "starting_structure": "a guess, made by putting other elements into another crystal's structure, with its cell estimated from like compounds, by learned potentials and a fit to DFT's volumes"}, "ground_state": {"method": "r²SCAN+rVV10", "program": "dft", "energy_above_hull_meV_per_atom": 12, "magnetic_order": "none"}, "notes_on_the_results": {"notes": ["By Löwdin's projections, I1's p orbital along the axis of Vzz holds 1.75 electrons, and the two across it 1.84 each on average; I2's p orbital along the axis of Vzz holds 1.82 electrons, and the two across it 1.88 each on average. These counts move charge from anions to cations, so they compare only between sites with like neighbours, and to about 0.03 electron. In our tests an imbalance of under 0.2 electron followed the gradient poorly."]}, "run_times": {"this_property": ["r²SCAN+rVV10 single point with electric field gradients (7 atoms, 147 k-points): 37 s on 4 vCPUs (Intel Xeon).", "r²SCAN+rVV10 single point (7 atoms, 147 k-points): 47 s on 4 vCPUs (Intel Xeon).", "Together these used 5.6 vCPU-minutes."]}}